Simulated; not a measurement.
{"material": "amorphous Si₆₉Mg₂₁Al₁₀ oxide", "family": "silicate glasses and oxynitrides", "design": {"base": "Si", "second": "Al", "second_percent": 10, "third": "Mg", "third_percent": 21, "fourth": null, "fourth_percent": 0, "nitrogen": 0}, "nominal_atomic_percent": {"Al": 3.65, "Mg": 7.66, "O": 63.5, "Si": 25.18}, "method": "The learned potential PET-MAD-S 1.6 cooled 6 melts of about 100 atoms (starting temperature 3800 to 4500 K) at 84 to 98 K/ps, with its pressure corrected to DFT's, to 45% of their starting temperature, and then to 300 K in a few ps. r²SCAN+rVV10 then relaxed each glass's atoms and volume at 0 K. Springs kept the hot anions from pairing. So fast a quench leaves more disorder than a real glass has, and the composition may really crystallise or unmix. VASP then calculated the cells in r²SCAN+rVV10 at one k-point, without spin. A cell counts as relaxed if no force is over 0.15 eV/Å. A learned potential proposes how the ions follow a strain or a field, and directions in which it slides are pinned. That can leave one cell's modulus a fifth too high. The moduli are Voigt's averages, an upper bound. Neighbours are counted within 1.32 times the cation's usual distance to its three nearest anions, and their means are over the cations. The mean bond length averages each kind of bond's median. The formation energy is from the elements' crystals and molecules, whose runs had their own cutoff and k-meshes, with no correction. The electrons' responses are plain r²SCAN's. The spectrum is of independent electrons on a finer mesh, with the empty bands raised by HSE06's shift. Tauc's line is fitted where α is 30,000 to 200,000 per cm, and no gap is given where it ends well below the cells' lowest transitions. The index is at 633 nm, from ε∞ in a finite field, with that spectrum's dispersion.", "check_against_measurements": {"summary": "Against measurements on dense films and bulk glasses of oxides and oxynitrides, this method's mean error, and its root-mean-square error in a change, were: density 1% low and 5% (45 cases); Young's modulus 18% low and 21% (29 cases); index 1% high and 3% (34 cases); dielectric constant κ 3% low and 37% (76 cases); Tauc gap 13% low and 23% (31 cases, and 1 with no value). Over amorphous materials of all sorts, they were 1% high and 2% for 50 bond lengths, and 1% high and 13% for 53 coordination numbers. No formation energy or thermal conductivity was compared.", "properties": {"density": {"bar": "met", "least_change_taken_as_resolved": "12%"}, "Young's modulus": {"bar": "missed, with an error in a change of 21% (23% among films), against a bar of 11% and 64% for predicting no change", "least_change_taken_as_resolved": "26%"}, "refractive index": {"bar": "missed, with an error in a change of 4.1% among films, against a bar of 3.5% and 19% for predicting no change", "least_change_taken_as_resolved": "7%"}, "dielectric constant κ": {"bar": "missed, with an error in a change of 37% (45% among films), against a bar of 15% and 90% for predicting no change", "least_change_taken_as_resolved": "57%"}, "Tauc gap": {"bar": "missed, with an error in a change of 23%, against a bar of 9% and 39% for predicting no change", "least_change_taken_as_resolved": "26%"}, "mean bond length": {"bar": "missed, with an error in a change of 2.7% among films, against a bar of 2% and 22% for predicting no change", "least_change_taken_as_resolved": "4%"}, "mean coordination number": {"bar": "missed, with an error in a change of 13% (15% among films), against a bar of 10% and 69% for predicting no change", "least_change_taken_as_resolved": "17%"}}}, "density_g_per_cm3": {"mean": 2.487, "standard_error": 0.051, "cells": 6}, "youngs_modulus_gpa": {"mean": 78.29, "standard_error": 4.936, "cells": 6}, "refractive_index": {"mean": 1.533, "standard_error": 0.008, "cells": 4}, "static_dielectric_constant": {"mean": 5.379, "standard_error": 0.061, "cells": 4}, "tauc_gap_ev": {"mean": 6.483, "standard_error": 0.05, "cells": 4}, "mean_coordination": {"mean": 4.132, "standard_error": 0.04, "cells": 6}, "mean_bond_length_angstrom": {"mean": 1.731, "standard_error": 0.008, "cells": 6}, "formation_energy_ev_per_atom": {"mean": -2.988, "standard_error": 0.002, "cells": 6}, "reuss_lower_bound_on_youngs_modulus_gpa": 71.437, "neighbours": {"Al": {"O": {"number": 4.273, "median_distance_angstrom": 1.768}}, "Mg": {"O": {"number": 4.478, "median_distance_angstrom": 2.04}}, "O": {"Al": {"number": 0.247, "median_distance_angstrom": 1.768}, "Mg": {"number": 0.541, "median_distance_angstrom": 2.04}, "Si": {"number": 1.588, "median_distance_angstrom": 1.62}}, "Si": {"O": {"number": 4.007, "median_distance_angstrom": 1.62}}}, "spectrum": {"note": "Near and below the gap it includes the defect states that so fast a quench leaves.", "photon_energy_ev": [5.5, 6.0, 6.5, 7.0, 7.5, 8.0, 8.5, 9.0, 9.5], "epsilon_2": [0.001, 0.006, 0.023, 0.069, 0.161, 0.289, 0.462, 0.657, 0.842]}, "notes_on_the_results": {"remarks": ["HSE06's highest filled and lowest empty levels at Γ, which may be a defect's, lie 5.42, 5.88, 5.51, 5.76 eV apart in the cells. It puts the six levels on each side of the gap 1.14 eV further apart, on average, than r²SCAN does.", "Tauc's line is fitted to the cells' mean r²SCAN spectrum of independent electrons, raised by that much, where α is 30,000 to 200,000 cm⁻¹. α first reaches 10,000 cm⁻¹ at 6.80 eV and 100,000 cm⁻¹ at 8.35 eV.", "The cells' own indices are 1.529, 1.524, 1.522, 1.556, and those cells' mean density is 2.520 g/cm³."]}, "run_times": ["melt and quench on the learned potential PET-MAD-S 1.6 (with VASP's single points, to correct its pressure), 6 runs (99 to 101 atoms): 4,930 to 8,057 s each on 4 vCPUs (AMD EPYC).", "r²SCAN+rVV10 relaxation in VASP, 6 runs (99 to 101 atoms): 221 to 764 s each on 16 vCPUs (AMD EPYC, Intel Xeon).", "r²SCAN response to a field in VASP, 4 runs (99 to 101 atoms): 721 to 1,322 s each on 16 vCPUs (AMD EPYC, Intel Xeon).", "r²SCAN response to a field in VASP (again, by damped steps, as the Born charges had missed their sum rule), 3 runs (99 to 101 atoms): 944 to 1,540 s each on 16 vCPUs (AMD EPYC, Intel Xeon).", "r²SCAN+rVV10 force constants in VASP, 4 runs (99 to 101 atoms): 443 to 1,266 s each on 16 vCPUs (AMD EPYC, Intel Xeon).", "r²SCAN+rVV10 elastic constants in VASP, 6 runs (99 to 101 atoms): 645 to 1,116 s each on 16 vCPUs (AMD EPYC, Intel Xeon).", "HSE06 levels in VASP, 4 runs (99 to 101 atoms): 113 to 170 s each on 16 vCPUs (AMD EPYC).", "r²SCAN optical spectrum in VASP, 4 runs (99 to 101 atoms): 531 to 1,001 s each on 16 vCPUs (AMD EPYC)."]}